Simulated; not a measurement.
{"fragment": "Si2H6", "formula": "Si2H6", "covered_by": "Br*, 6 in the cell, or 5.3 a nm²", "face": "Mo(110)", "about": "Part of a network of reactions for the thermal atomic layer deposition of Mo on itself. The slab was cut from the crystal at rev-vdW-DF2's lattice (a = 3.149 Å), and is 6.7 Å thick, with its lowest 50% of atoms held. In rev-vdW-DF2's tests of this slab with Cl, CO and an adatom, a finer k-mesh than the energies' moved an energy of adsorption by up to 0.03 eV (1.5%), a wider cell (where the site was the same) by 0.02 eV (0.8%), and more held layers by 0.02 eV (0.9%), where the percentages are of those energies' mean size. ", "method": "Plane-wave PAW DFT in our DFT code. rev-vdW-DF2 made the structures and vibrations, from starts that learned potentials proposed, and r²SCAN+rVV10, optB88-vdW and RPBE are single points on those structures. optB88-vdW is close kin to rev-vdW-DF2, so their agreement shows little. RPBE has no dispersion, so it binds large fragments too weakly, to the slab and to each other. A star marks what is adsorbed. Energies are electronic, with no zero-point energy unless they say so. PET-MAD ran with D3 dispersion. The slab is Mo64, with its lowest 32 atoms held, in a cell of 1.12 nm² by 25 Å, with a dipole correction. Its k-mesh is 2×2 shifted for structures and 3×3 for energies, which are extrapolated from a Gaussian smearing of 0.2 eV. Each energy had a search for lower electronic states. rev-vdW-DF2's also tested for a magnet, and the other methods have spin only where it found one. In a bond or a structure the slab's atoms are marked (s) and the layer's (l), and z is from the slab's highest atom under the layer alone. Atoms count as bonded within 1.22 times the sum of their covalent radii plus 0.1 Å, and hollows of different stacking aren't told apart. Wavenumbers are with the slab held still, so by the reduced mass the stretch of a bond to one of its atoms is too low, by up to about half where that atom is much the lighter. The layer is held still too, so the stretch of a heavy atom's bond to one of its light atoms can be several times too low. The layer's copies are spectators, and whatever the equation names is added to them. Every structure has that same count, which stay whole on the slab but are arranged anew, and its energy is taken against the layer alone, as its own search arranged it, which needn't be the lowest way. What is added can squeeze the spectators into the rest of a small cell, which can cost more than on a wide face at this coverage. Only a metal atom that is added, bare or in a complex, may bond to spectators, and not if one of its ligands is their like. Any other bond to one counts as another species, and so as another step. Whether such a layer would form, or last at a process's temperature, isn't tested here.", "the_layer_alone_in_rev-vdW-DF2": {"copies_by_their_bonds": {"Br to 3 Mo": 6}}, "known_errors": ["Against 9 binding energies of H, O and small molecules on Ru, Rh and Ir, derived from measurements, the mean absolute error was 0.33 eV (29% of the mean size) in rev-vdW-DF2, 0.49 (43%) in r²SCAN+rVV10, 0.33 (29%) in optB88-vdW and 0.29 (25%) in RPBE. In rev-vdW-DF2, all of them were too strong. RPBE's error is mostly that of NH₃ and two alkanes, which it binds too weakly or not at all. In rev-vdW-DF2, 7 differences between them of over 0.2 eV (0.61 on average) were 25% off, and 100% had the right sign. So rev-vdW-DF2 missed our pass mark (0.2 eV and 25%, with differences under 50% off and 85% right in sign). Trends between faces are barely tested. No measured case had a halogen, a precursor or a large ligand, or was on Mo or a compound.", "That check is of clean faces. Among spectators only two values were checked, water's binding among O on Ru and CO's barrier to burning among O on Rh (with 0.44 of a layer, against the measured 0.5), and the mean absolute error was 0.18 eV (20% of the mean size) in rev-vdW-DF2, 0.33 (37%) in r²SCAN+rVV10, 0.18 (21%) in optB88-vdW and 0.27 (30%) in RPBE. These are too few for a pass.", "A lower arrangement may exist. A fragment that is no step's reactant has seldom had such a start.", "Of 161 random states and tops on covered faces, a search twice as long from another seed found one lower by over 0.1 eV for 29 (18%), by 1.12 eV at most, and only a higher one for 25. It found one for 1 of the 2 that had none.", "In 14 random cases with no spin in the narrower cells, VASP's r²SCAN+rVV10 gave the saddles' heights over their two ends within 0.008 eV of this program's on average (1.0% of their mean size), and 0.04 eV at worst."], "search": "The learned potential PET-MAD relaxed 56 starts, and then 32 changes to the lowest. The starts brought the free molecule down onto the layer or into a hole in it, so a lower form may lie behind a barrier. Some were set aside, as it broke up (35 starts). Another learned potential relaxed the lowest again. DFT relaxed 4 of the proposed structures.", "reaction": "Si2H6(g) → Si2H6*", "its_energy_eV": {"covered": {"rev-vdW-DF2": -0.31, "r²SCAN+rVV10": -0.34, "optB88-vdW": -0.4, "RPBE": 0.21, "range": "0.61 eV, 194% of their mean size (0.09 eV without RPBE)", "signs": "differ, but only by RPBE's"}}, "entrance": "PET-MAD pressed the molecule through the layer onto the slab and lifted it off in several ways, and DFT relaxed only the highest point of the lowest one or two, with the height of its centre held and springs that keep its bonds from stretching far, which can raise it. A point whose layer then moved by over 0.8 Å is passed over, so the easiest way in may be lower. It lay 4.9 Å from the slab, and at -0.19 eV against the free molecule in rev-vdW-DF2. So no clear barrier over the gas was seen, but the potential may hide one further in.", "in_rev-vdW-DF2": {"bonded": "it lies clear of the slab", "bonds_to_the_slab_Å": "none, and the nearest contact is 3.72 Å", "own_bonds_Å": {"Si1–H2": 1.49, "Si1–H3": 1.5, "Si1–H4": 1.49, "Si1–Si5": 2.35, "Si5–H6": 1.5, "Si5–H7": 1.49, "Si5–H8": 1.5}, "bader_charge_e": -0.01, "bader_charges_e": {"Si1": 1.93, "H2": -0.65, "H3": -0.65, "H4": -0.65, "Si5": 1.94, "H6": -0.65, "H7": -0.65, "H8": -0.65}, "work_function_eV": {"the_layer_alone": 4.43, "with_it": 4.45}, "wavenumbers_cm-1": "34 44 49 58 63 120 174 365 371 418 608 613 808 884 907 911 922 925 2136 2144 2148 2151 2156 2161", "to_the_nearest_spectators_Å": ["H3–Br(l) 3.97", "Si5–Br(l) 3.99", "Si5–Br(l) 4.03"], "structure_Å": "Si1 0.00 0.00 5.00; H2 -0.21 -0.43 6.42; H3 0.19 -1.22 4.16; H4 -1.23 0.71 4.54; Si5 1.86 1.42 4.87; H6 1.64 2.63 5.72; H7 2.09 1.87 3.46; H8 3.09 0.72 5.35; Br(l) -0.44 -4.52 2.05; Br(l) 2.81 -1.24 2.06; Br(l) -0.54 3.01 2.04"}, "notes": ["On the clean face it relaxed to SiH3SiH2* + H*."], "doubts": ["Some of these results are doubtful; see the notes after them."], "notes_on_the_results": {"doubts": ["In rev-vdW-DF2 3 of 4 starts of Si2H6* didn't stay as they were. The lowest of those became SiH2SiH2* + 2 H*, 2.81 eV below the given state, which may be short-lived.", "On PET-MAD 35 of 56 starts of Si2H6* broke up, so it may split where it reaches the slab, as most of those starts put it in a ready hole in the layer. Its state is only the lowest that stayed whole."]}, "run_times": ["a search for a fragment's layers with the learned potential PET-MAD (78 atoms): 1,186 s on 16 vCPUs (AMD EPYC).", "anneals by molecular dynamics, and relaxations with a learned potential, and not DFT (70 atoms): 137 s on one shared H100.", "relaxations with a learned potential, and not DFT, 2 runs (70 to 78 atoms): 1 s each on one shared H100.", "rev-vdW-DF2 relaxation of a slab in our DFT code, 8 runs (70 to 78 atoms): 35 to 1,008 s each on 16 vCPUs (AMD EPYC, Intel Xeon).", "rev-vdW-DF2 single point on a slab in our DFT code, with a search for lower electronic states, 7 runs (70 to 78 atoms): 18 to 619 s each on 16 vCPUs (AMD EPYC, Intel Xeon).", "a search for a fragment's poses with the learned potential PET-MAD (72 atoms): 119 s on 16 vCPUs (AMD EPYC).", "a search for a fragment's poses among spectators with the learned potential PET-MAD (78 atoms): 371 s on 16 vCPUs (Intel Xeon).", "r²SCAN+rVV10 single point on a slab in our DFT code, with a search for lower electronic states, 4 runs (70 to 78 atoms): 139 to 422 s each on 16 vCPUs (AMD EPYC, Intel Xeon).", "optB88-vdW single point on a slab in our DFT code, with a search for lower electronic states, 4 runs (70 to 78 atoms): 40 to 77 s each on 16 vCPUs (AMD EPYC, Intel Xeon).", "RPBE single point on a slab in our DFT code, with a search for lower electronic states, 4 runs (70 to 78 atoms): 38 to 184 s each on 16 vCPUs (AMD EPYC, Intel Xeon).", "rev-vdW-DF2 force constants of an adsorbate by finite differences in our DFT code, 2 runs (78 atoms): 283 to 1,150 s each on 16 vCPUs (AMD EPYC, Intel Xeon).", "rev-vdW-DF2 relaxation with a molecule's height held in our DFT code, with the learned potential PET-MAD choosing the steps, 2 runs (78 atoms): 81 to 229 s each on 16 vCPUs (AMD EPYC, Intel Xeon)."]}